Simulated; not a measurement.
{"material": "amorphous SiO₂/largely crystalline HfO₂ with an oxide layer of Gd, at 10.9×10¹⁴ cations/cm²", "family": "thinner and thicker dipole layers between amorphous silica and largely crystalline hafnia", "design": {"dopant": "Gd", "codopant": null, "share": 50, "cations": 12}, "added_cations_1e14_per_cm2": {"Gd": 10.88}, "method": "Learned potentials made this structure. NEP89 quenched the two films, and PET-MAD relaxed them, and then, with every mass set to 25 u, melted the middle of the stack at 5000 K, held it at 3200 K for 4.5 ps, cooled it to 1400 K in 9 ps and then to 100 K, and relaxed it. r²SCAN in VASP at 420 eV (PAW, Γ point, dipole correction) then relaxed it for up to 12 steps, towards 0.12 eV/Å. Atoms tagged 0 stayed where the potentials put them, and those tagged 2 moved as one body. A threshold shift is the vacuum step of a blank, which is the same stack with a layer of HfO₂, less this stack's. The learned potential is poor for open 4f shells, so it melted Y in place of Gd, and only the DFT relaxation tells the two apart. There Gd is trivalent, with its 4f electrons held in the core, so their levels are left out of the gap. Our DFT code has no PAW file of Eu, Gd or Yb with 4f in the core, so VASP calculated these cells. The undoped ones are our DFT code's. The blank's layer has as many cations as this one. What HSE06 adds to the blank is taken from a blank with eight. No cell was tested for whether bonds still join the silica to the hafnia.", "check_against_measurements": "At this dose the method failed its check. With La, Al and Y, mean shifts from the blank were 0.37 V off, where predicting no shift gives 0.29, though the three came out in the measured order. From the stack with no layer, which wasn't the check's zero, they were 0.20 V off. The measured values were interpolated or scaled from other doses, and the other elements and quantities are unchecked at this one. Measured with Gd alone, in other stacks: about −0.35 V from a cap of unknown dose, though +0.11 V without the gate's silicon overlayer (Caraveo-Frescas et al., Applied Physics Letters, 2012).", "limits": "There is no silicon channel, gate metal or fixed charge, and the layer was put at the interface by hand. The potentials have no explicit long-range electrostatics. PET-MAD's energies favour large dipoles more than r²SCAN's do, so it probably exaggerates differences between layers. The slab's free faces can set its gap. The melt's height is fixed by an assumed volume for each oxide, which the added thickness mostly repeats.", "note": "This is one small glass. Its step scatters from glass to glass by 0.6 to 1.2 V, depending on the layer, so only the mean of many is a prediction. A state's shares are of its weight inside VASP's PAW spheres, and another division would give other shares.", "zero_of_the_shifts": "The blank only adds HfO₂ to HfO₂, which should shift nothing, yet its vacuum step lies 0.41 ± 0.05 V from that of the stack with no layer, for an unknown cause. So the zero of these shifts is unsure by about that much, and those from the blank were mostly more negative than the measured ones.", "threshold_shift_of_all_cells_V": {"mean": -0.701, "standard_error": 0.078, "cells": 128, "mean_from_the_stack_with_no_layer": -0.291}, "r2SCAN": {"vacuum_step_hafnia_less_silica_eV": -0.486, "slab_gap_eV": 3.931, "highest_filled_state_shares": {"O": 0.89, "Si": 0.0, "Hf": 0.01, "Gd": 0.1}, "lowest_empty_state_shares": {"O": 0.14, "Si": 0.0, "Hf": 0.86, "Gd": 0.0}, "threshold_shift_V": -0.582, "largest_force_left_eV_per_angstrom": 0.129, "dopants": {"Gd": {"effective_coordination_number": 5.2, "oxygen_bond_angstrom": 2.292, "share_of_its_oxygens_on_Si": 0.61, "share_of_its_oxygens_on_Hf": 0.32}}, "Si_O_Si_bridges": 37, "oxygens_on_one_Si": 22, "O_O_bonds": 0}, "structure_from_the_learned_potentials": {"cell_angstrom": [10.5, 10.5, 31.0], "elements": "O O Si O Si O Si O O O O Si O Si O O Si O O O O O O Si O O O O Si O O O Si Si Si O O Si O O Si O Si O O Si Si O O Si O Si Si O Si Si O O O O O O O O O O O Si O O Si Si Hf O O Hf O Hf Hf O O O O O O Hf O Hf O O O O O Hf Hf O Hf Hf O O Hf Hf O O Hf Hf Hf O O Hf O Hf O O O O O O Hf Hf O O O Hf O Hf O O O O O O O O O O O O Hf O O O Hf Hf O Gd O O O Gd Gd O O O Gd Gd O O Gd O O Gd Gd Gd O O O Gd O O O O Gd Gd", "tags": "111000110001001010101111110011110111101001001100010100001011100110110101222222112212222211212222122111211211212111222212121211211121111121121121111111111111111111111111111111", "positions_angstrom": [[5.582, 6.426, 15.311], [3.081, 5.737, 10.172], [2.325, 6.81, 11.122], [10.055, 2.446, 9.162], [4.059, 4.326, 6.212], [10.076, 6.903, 8.004], [1.904, 0.72, 16.001], [7.176, 6.349, 17.642], [9.13, 8.247, 6.125], [6.52, 6.773, 7.967], [8.006, 0.011, 6.057], [5.07, 0.819, 11.869], [5.602, 4.932, 6.146], [1.937, 6.441, 5.904], [1.255, 7.581, 9.984], [5.473, 0.71, 6.794], [5.052, 8.269, 11.546], [7.048, 4.171, 8.199], [6.043, 7.516, 12.566], [9.766, 10.467, 7.91], [8.885, 0.521, 10.488], [8.077, 7.853, 10.035], [4.723, 0.957, 10.275], [3.303, 1.566, 9.692], [6.702, 5.249, 10.66], [8.023, 6.924, 14.494], [3.003, 5.303, 5.366], [2.064, 6.485, 7.529], [5.701, 5.72, 17.925], [7.122, 2.711, 15.524], [1.208, 4.408, 9.047], [4.053, 8.41, 15.195], [3.913, 1.186, 6.639], [8.028, 1.643, 11.486], [7.544, 4.277, 9.757], [4.434, 6.786, 17.591], [5.466, 8.162, 9.996], [9.46, 9.825, 6.42], [9.135, 4.806, 9.789], [7.665, 1.368, 8.252], [1.809, 9.397, 6.162], [6.689, 1.057, 12.12], [6.841, 5.403, 7.144], [6.835, 9.361, 8.171], [9.094, 2.066, 12.632], [10.442, 3.839, 9.853], [6.793, 7.977, 9.026], [0.389, 10.054, 5.636], [3.007, 0.001, 5.929], [4.132, 6.913, 15.868], [3.948, 2.685, 5.92], [2.844, 4.479, 9.159], [1.074, 7.456, 8.365], [0.328, 6.162, 5.599], [9.141, 1.09, 8.926], [9.542, 6.713, 6.477], [4.05, 1.63, 12.781], [3.537, 4.511, 7.693], [3.436, 3.186, 9.893], [7.643, 2.81, 10.464], [1.068, 9.734, 12.357], [3.166, 1.264, 8.084], [1.465, 8.93, 7.724], [0.304, 3.582, 11.412], [4.994, 9.731, 12.284], [2.218, 7.992, 5.4], [8.493, 10.299, 18.148], [9.936, 3.507, 12.83], [8.254, 5.712, 6.364], [2.052, 1.046, 10.523], [6.946, 0.243, 7.301], [9.222, 8.032, 14.311], [9.804, 8.874, 25.196], [2.8, 2.377, 23.628], [8.049, 4.781, 25.623], [8.053, 0.966, 24.108], [9.798, 2.379, 23.625], [4.551, 0.966, 24.111], [1.077, 7.057, 20.131], [8.063, 5.433, 21.928], [2.8, 7.624, 23.611], [1.052, 10.018, 25.629], [4.69, 2.038, 18.38], [8.055, 10.023, 25.629], [9.802, 5.097, 23.809], [6.303, 8.875, 25.201], [6.301, 10.351, 23.819], [1.054, 6.212, 24.091], [1.288, 4.672, 17.255], [6.76, 3.015, 20.404], [4.549, 10.022, 25.634], [4.464, 0.653, 21.854], [9.807, 7.625, 23.609], [2.802, 3.63, 25.209], [6.301, 3.633, 25.204], [8.05, 2.337, 25.58], [2.887, 4.498, 21.601], [9.8, 3.631, 25.207], [9.803, 10.351, 23.813], [6.385, 0.48, 19.974], [4.928, 1.984, 20.343], [6.352, 9.607, 21.409], [4.553, 2.335, 25.585], [0.267, 0.864, 16.324], [4.387, 7.248, 20.199], [1.052, 0.966, 24.107], [2.7, 9.751, 21.457], [0.886, 8.617, 21.47], [1.052, 7.576, 25.567], [9.733, 9.772, 21.759], [1.052, 4.775, 25.625], [9.905, 4.587, 21.579], [6.304, 0.021, 15.863], [5.607, 5.535, 19.591], [6.302, 5.098, 23.803], [8.055, 7.582, 25.562], [6.297, 2.377, 23.624], [2.804, 5.095, 23.811], [1.06, 1.961, 20.535], [8.053, 6.215, 24.089], [1.062, 0.594, 22.11], [4.553, 4.779, 25.625], [4.485, 8.692, 21.648], [2.802, 8.873, 25.199], [1.132, 3.505, 21.882], [8.215, 1.474, 19.64], [1.048, 2.332, 25.582], [2.268, 0.386, 19.912], [8.595, 2.508, 18.001], [4.677, 3.531, 21.801], [6.304, 7.628, 23.61], [2.35, 10.114, 17.085], [0.97, 5.989, 21.947], [2.118, 0.145, 14.5], [8.042, 0.52, 22.008], [2.94, 2.952, 20.203], [4.556, 7.581, 25.562], [8.251, 8.666, 21.004], [6.242, 4.699, 21.397], [2.802, 10.349, 23.815], [10.001, 0.454, 20.128], [4.58, 6.03, 21.912], [4.552, 6.214, 24.09], [10.072, 3.995, 18.134], [2.756, 6.232, 15.369], [7.356, 4.917, 15.638], [8.947, 4.732, 13.114], [6.079, 8.267, 19.779], [1.455, 6.582, 12.42], [0.76, 5.278, 15.219], [10.162, 9.066, 11.02], [0.612, 3.294, 13.913], [10.2, 5.395, 19.711], [9.39, 4.786, 16.414], [2.89, 3.386, 17.964], [2.081, 8.423, 13.907], [8.586, 9.384, 14.936], [3.473, 7.84, 11.674], [7.873, 6.444, 12.0], [9.227, 8.151, 12.653], [0.183, 7.55, 14.849], [6.257, 8.606, 14.665], [1.859, 1.354, 12.683], [8.089, 8.205, 18.778], [2.857, 2.083, 16.156], [9.552, 2.937, 20.482], [5.407, 4.356, 17.129], [8.426, 0.883, 16.114], [2.714, 8.286, 19.829], [2.746, 5.718, 19.989], [10.365, 8.069, 18.864], [0.902, 2.469, 18.573], [0.619, 10.111, 18.271], [5.248, 1.832, 16.228]]}, "structure_after_r2SCAN": {"cell_angstrom": [10.5, 10.5, 31.0], "elements": "O O Si O Si O Si O O O O Si O Si O O Si O O O O O O Si O O O O Si O O O Si Si Si O O Si O O Si O Si O O Si Si O O Si O Si Si O Si Si O O O O O O O O O O O Si O O Si Si Hf O O Hf O Hf Hf O O O O O O Hf O Hf O O O O O Hf Hf O Hf Hf O O Hf Hf O O Hf Hf Hf O O Hf O Hf O O O O O O Hf Hf O O O Hf O Hf O O O O O O O O O O O O Hf O O O Hf Hf O Gd O O O Gd Gd O O O Gd Gd O O Gd O O Gd Gd Gd O O O Gd O O O O Gd Gd", "tags": "111000110001001010101111110011110111101001001100010100001011100110110101222222112212222211212222122111211211212111222212121211211121111121121121111111111111111111111111111111", "positions_angstrom": [[5.358, 6.229, 15.093], [3.075, 5.715, 10.146], [2.272, 6.755, 11.092], [10.055, 2.446, 9.162], [4.059, 4.326, 6.212], [10.076, 6.903, 8.004], [1.644, 0.578, 15.818], [6.913, 5.905, 17.376], [9.13, 8.247, 6.125], [6.52, 6.773, 7.967], [8.006, 0.011, 6.057], [5.036, 0.751, 11.901], [5.602, 4.932, 6.146], [1.937, 6.441, 5.904], [1.244, 7.552, 9.966], [5.473, 0.71, 6.794], [4.968, 8.211, 11.467], [7.048, 4.171, 8.199], [5.95, 7.397, 12.431], [9.766, 10.467, 7.91], [8.843, 0.487, 10.45], [8.056, 7.816, 10.022], [4.68, 0.953, 10.316], [3.27, 1.537, 9.692], [6.583, 5.159, 10.634], [7.886, 6.766, 14.325], [3.003, 5.303, 5.366], [2.064, 6.485, 7.529], [5.427, 5.317, 17.637], [6.804, 2.507, 15.109], [1.17, 4.433, 9.042], [3.852, 8.217, 15.114], [3.913, 1.186, 6.639], [7.975, 1.572, 11.452], [7.488, 4.226, 9.759], [4.2, 6.465, 17.394], [5.419, 8.17, 9.927], [9.46, 9.825, 6.42], [9.076, 4.786, 9.831], [7.665, 1.368, 8.252], [1.809, 9.397, 6.162], [6.662, 0.954, 12.087], [6.841, 5.403, 7.144], [6.835, 9.361, 8.171], [9.055, 1.961, 12.588], [10.413, 3.845, 9.852], [6.793, 7.977, 9.026], [0.389, 10.054, 5.636], [3.007, 0.001, 5.929], [3.924, 6.686, 15.694], [3.948, 2.685, 5.92], [2.816, 4.462, 9.144], [1.074, 7.456, 8.365], [0.328, 6.162, 5.599], [9.141, 1.09, 8.926], [9.542, 6.713, 6.477], [4.064, 1.548, 12.881], [3.537, 4.511, 7.693], [3.362, 3.158, 9.894], [7.603, 2.759, 10.456], [0.971, 9.689, 12.296], [3.166, 1.264, 8.084], [1.465, 8.93, 7.724], [0.267, 3.54, 11.397], [4.95, 9.65, 12.256], [2.218, 7.992, 5.4], [8.148, 9.986, 17.836], [9.881, 3.394, 12.79], [8.254, 5.712, 6.364], [2.018, 0.978, 10.487], [6.946, 0.243, 7.301], [9.055, 7.914, 14.226], [9.435, 8.52, 24.768], [2.431, 2.023, 23.2], [7.68, 4.427, 25.195], [7.684, 0.613, 23.68], [9.429, 2.025, 23.197], [4.182, 0.613, 23.683], [0.727, 6.637, 19.724], [7.695, 5.048, 21.555], [2.432, 7.271, 23.183], [0.683, 9.665, 25.2], [4.378, 1.786, 18.041], [7.686, 9.669, 25.201], [9.433, 4.744, 23.381], [5.934, 8.522, 24.772], [5.932, 9.998, 23.391], [0.685, 5.859, 23.663], [0.909, 4.596, 17.184], [6.42, 2.61, 20.086], [4.18, 9.668, 25.206], [4.082, 0.259, 21.473], [9.438, 7.271, 23.181], [2.434, 3.276, 24.781], [5.932, 3.28, 24.776], [7.681, 1.983, 25.152], [2.532, 4.086, 21.249], [9.431, 3.277, 24.779], [9.434, 9.998, 23.385], [6.007, 0.08, 19.609], [4.586, 1.595, 19.973], [5.975, 9.202, 21.019], [4.184, 1.981, 25.157], [-0.002, 0.613, 15.996], [4.045, 6.842, 19.803], [0.683, 0.612, 23.679], [2.335, 9.347, 21.052], [0.5, 8.237, 21.018], [0.683, 7.223, 25.139], [9.392, 9.414, 21.361], [0.683, 4.421, 25.197], [9.538, 4.207, 21.229], [6.011, -0.121, 15.587], [5.261, 5.079, 19.268], [5.933, 4.744, 23.375], [7.686, 7.229, 25.134], [5.928, 2.024, 23.196], [2.435, 4.741, 23.383], [0.711, 1.591, 20.149], [7.684, 5.862, 23.661], [0.7, 0.211, 21.71], [4.184, 4.426, 25.197], [4.119, 8.306, 21.232], [2.433, 8.52, 24.771], [0.76, 3.136, 21.49], [7.842, 1.093, 19.319], [0.679, 1.978, 25.154], [1.887, -0.012, 19.537], [8.212, 2.189, 17.71], [4.314, 3.132, 21.432], [5.935, 7.274, 23.182], [2.099, 9.918, 16.835], [0.623, 5.615, 21.552], [2.096, 0.018, 14.361], [7.695, 0.165, 21.595], [2.592, 2.521, 19.9], [4.186, 7.228, 25.134], [7.903, 8.318, 20.629], [5.885, 4.275, 21.075], [2.433, 9.996, 23.387], [9.659, 0.113, 19.752], [4.21, 5.633, 21.524], [4.183, 5.86, 23.662], [9.709, 3.664, 17.894], [2.538, 6.033, 15.22], [7.119, 4.66, 15.282], [8.879, 4.601, 13.084], [5.749, 7.837, 19.446], [1.367, 6.475, 12.349], [0.491, 5.141, 15.128], [10.098, 9.019, 10.934], [0.547, 3.151, 13.863], [9.761, 5.074, 19.414], [9.094, 4.39, 16.148], [2.614, 3.294, 17.755], [1.908, 8.309, 13.894], [8.338, 9.214, 14.828], [3.392, 7.814, 11.618], [7.837, 6.35, 11.933], [9.18, 8.075, 12.586], [-0.011, 7.466, 14.839], [6.041, 8.456, 14.511], [1.787, 1.319, 12.66], [7.762, 7.852, 18.406], [2.47, 2.0, 15.938], [9.201, 2.585, 20.101], [5.026, 4.048, 16.743], [8.113, 0.761, 15.843], [2.36, 7.858, 19.452], [2.401, 5.261, 19.596], [10.034, 7.643, 18.45], [0.584, 2.211, 18.229], [0.272, 9.701, 17.91], [4.866, 1.677, 15.798]]}, "run_times": ["melt and quench of 2 cells with the learned potential PET-MAD, 64 runs (174 atoms): 2,160 to 6,438 s each on 4 vCPUs (AMD EPYC, Intel Xeon).", "r²SCAN relaxation in VASP, 128 runs (174 atoms): 1,332 to 7,507 s each on 16 vCPUs (AMD EPYC, Intel Xeon).", "HSE06 single point in VASP, 4 runs (174 atoms): 1,498 to 1,744 s each on 16 vCPUs (AMD EPYC)."]}